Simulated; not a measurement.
{"property": "binding energies and charge levels of a defect pair", "host": "β-Ga₂O₃", "formula": "Ga2O3", "space_group": "C2/m", "defect": "S on a site of O next to an interstitial H", "symbol": "S_O–H_i", "method": "The defects' values and the gaps are calculated by DFT, and not measured. The main ones are the hybrid HSE06's, with PBE0's and r²SCAN's beside them where those were obtained. The program is the DFT code, a plane-wave PAW code, at 420 eV, with one mean-value k-point in each supercell. In every functional the cell is held at r²SCAN's lattice, and the host's sites and the distances between them are r²SCAN's. At each charge r²SCAN relaxed many starts in the small cell (sites, bonds made or broken, spins and random moves), and the best of those in the main cell. HSE06 then relaxed the best few at the charges that might be stable, with further starts where a carrier might settle on one atom. PBE0, whose gap is wider, relaxed HSE06's lowest states again. Charged cells have Kumagai and Oba's correction (Phys. Rev. B 89, 195205), by our own code, with the static permittivity. Band edges are the perfect crystal's in the same functional, a hybrid's from a coarse mesh plus r²SCAN's change to a fine one, and they aren't shifted to the measured gap. As a check of the size, r²SCAN's lowest structures were relaxed again in the large cell. There is no spin–orbit coupling, dispersion term or vibrational energy. Each run's spin is collinear and fixed. Open shells with no net spin were tried only on dangling bonds in a covalent crystal, or where some moments had turned over by themselves. Holes on separate anions were mostly tried only with parallel spins, so their net spin is undecided.", "known_error": "Against 60 measured levels of pairs, most of them in Si and none a deep one in an oxide, this method's HSE06 missed by 0.09 eV on average and by at most 0.42, so close levels or spins may be in the wrong order, and 14 of the 60 came out metastable or at or beyond a band's edge. Against 18 measured binding energies HSE06 missed by 0.21 eV on average and by at most 0.74, nearly always binding too strongly. Other functionals' values weren't checked against measurements. Levels in wide-gap oxides and nitrides are probably less sure, since they move with the share of exact exchange. The large cell moved about 95% of r²SCAN's levels and bindings by 0.09 eV or less, though it tends to move a layered host's further. Searching 61 defects again, with three times the random moves, found a lower state in HSE06 for 5 of them, by 0.2 to 0.5 eV, and at 7 of 183 stable charges.", "definitions": "The two parts are nearest neighbours of their kinds of site, and an interstitial lies beside its partner or on an atom beside it. A binding energy is the separate parts' energy less the pair's, so it's positive where they attract. At a fixed charge the parts share it in the cheapest way that their counted states allow, which may leave a hole (h⁺) or an electron (e⁻) to the crystal. At a given Fermi level each has its own stable charge, and electrons come and go at that level. A neutral defect is the lowest of its neutral state and its charged ones with their carriers given to the crystal, at the band's edge or self-trapped. Each charge has the lowest sites, shape and spin that were found for it, so a level may join states on unlike sites. Levels are thermodynamic. Stable charges, structures and unlabelled values are HSE06's. A level at or just beyond an edge is of a localised state, and may lie inside the real gap, above all where HSE06's is too narrow. Another functional's values are for the same charges, from its own valence band, and may lie outside its own gap. They're left out where no such state was obtained in it, or its lowest isn't counted. A state isn't counted if a carrier has over 30% of its weight spread on the far half of the atoms, so shallow, hydrogen-like levels are missing, and such a donor or acceptor shows as charged across the gap. Nor is one in which the host breaks down at an extreme charge, by joining its anions with more holes than the parts bring or by further atoms leaving their sites, though most that have a milder charge's shape do count, as do most pairs with v_O at +2. Such states weren't searched in full. A state's energy is its cell's less the perfect cell's, with its electrons exchanged at the valence band's top and no reservoir for its atoms. Its nearest atoms are in Å from its middle. An atom's moment is the spin in its share of the cell, which can be a neighbour's dangling bond's. A small v is a vacancy.", "notes_with_values_in_HSE06_unless_they_name_another_method": ["Some of these results are doubtful; see the notes after them."], "band_gap_eV": {"HSE06": 4.18, "PBE0": 4.9, "r2SCAN": 3.03}, "binding_energies": {"at_fixed_charge": [{"reaction": "S_O(+4) + H_i(+1) → S_O–H_i(+5)", "binding_eV": {"HSE06": -1.0, "PBE0": -0.99, "r2SCAN": -1.02, "r2SCAN_in_the_large_cell": -1.03}}, {"reaction": "S_O(+2) + H_i(+1) → S_O–H_i(+3)", "binding_eV": {"HSE06": -0.52, "PBE0": -0.52, "r2SCAN": -0.52, "r2SCAN_in_the_large_cell": -0.54}}, {"reaction": "S_O(0) + H_i(+1) → S_O–H_i(+1)", "binding_eV": {"HSE06": 0.0, "PBE0": 0.01, "r2SCAN": 0.0, "r2SCAN_in_the_large_cell": 0.01}}], "by_fermi_level_in_HSE06": [{"fermi_level": "the host's own trapped hole's", "reaction": "S_O(+4) + H_i(+1) → S_O–H_i(+5)", "doubt": "Undecided, since in HSE06 it would move by -0.7 eV with the rearranged states that aren't counted.", "binding_eV": {"HSE06": -1.0}}, {"fermi_level": "mid-gap", "reaction": "S_O(0) + H_i(+1) → S_O–H_i(+1)", "binding_eV": {"HSE06": 0.0}}, {"fermi_level": "the conduction band's bottom", "reaction": "S_O(0) + H_i(+1) → S_O–H_i(+1)", "binding_eV": {"HSE06": 0.0}}], "between_neutral_defects_in_HSE06": {"binding_eV": {"HSE06": 0.0}, "with_their_carriers_in_the_crystal": ["S_O–H_i(+1)", "H_i(+1)"]}}, "stable_charges_in_HSE06": [5, 3, 1], "charge_transition_levels": [{"transition": "(+5/+3)", "above_valence_band_eV": {"HSE06": 0.94, "PBE0": 1.33, "r2SCAN": 0.0, "r2SCAN_in_the_large_cell": 0.02}, "below_conduction_band_in_HSE06_eV": 3.24}, {"transition": "(+3/+1)", "above_valence_band_eV": {"HSE06": 1.29, "PBE0": 1.67, "r2SCAN": 0.37, "r2SCAN_in_the_large_cell": 0.36}, "below_conduction_band_in_HSE06_eV": 2.9}], "levels_of_metastable_charges_between": [{"transition": "(+5/+4)", "above_valence_band_eV": {"HSE06": 1.6, "r2SCAN": 0.45}, "below_conduction_band_in_HSE06_eV": 2.58}, {"transition": "(+4/+3)", "above_valence_band_eV": {"HSE06": 0.29, "r2SCAN": -0.46}, "below_conduction_band_in_HSE06_eV": 3.9}, {"transition": "(+3/+2)", "above_valence_band_eV": {"HSE06": 1.84, "r2SCAN": 0.68}, "below_conduction_band_in_HSE06_eV": 2.35}, {"transition": "(+2/+1)", "above_valence_band_eV": {"HSE06": 0.74, "r2SCAN": 0.07}, "below_conduction_band_in_HSE06_eV": 3.45}], "levels_at_or_just_beyond_an_edge_in_HSE06": [{"transition": "(+1/-1)", "above_valence_band_eV": {"HSE06": 4.54, "r2SCAN": 3.61}, "below_conduction_band_in_HSE06_eV": -0.36}], "parts_alone": {"S_O": {"stable_charges_in_HSE06": [4, 2, 0], "charge_transition_levels": [{"transition": "(+4/+2)", "above_valence_band_eV": {"HSE06": 1.18, "PBE0": 1.57, "r2SCAN": 0.25, "r2SCAN_in_the_large_cell": 0.26}, "below_conduction_band_in_HSE06_eV": 3.0}, {"transition": "(+2/0)", "above_valence_band_eV": {"HSE06": 1.55, "PBE0": 1.94, "r2SCAN": 0.64, "r2SCAN_in_the_large_cell": 0.64}, "below_conduction_band_in_HSE06_eV": 2.63}], "levels_of_metastable_charges_between": [{"transition": "(+4/+3)", "above_valence_band_eV": {"HSE06": 1.83, "r2SCAN": 0.7}, "below_conduction_band_in_HSE06_eV": 2.35}, {"transition": "(+3/+2)", "above_valence_band_eV": {"HSE06": 0.53, "r2SCAN": -0.2}, "below_conduction_band_in_HSE06_eV": 3.65}, {"transition": "(+2/+1)", "above_valence_band_eV": {"HSE06": 2.06, "PBE0": 2.45, "r2SCAN": 0.9, "r2SCAN_in_the_large_cell": 0.9}, "below_conduction_band_in_HSE06_eV": 2.13}, {"transition": "(+1/0)", "above_valence_band_eV": {"HSE06": 1.05, "PBE0": 1.43, "r2SCAN": 0.38, "r2SCAN_in_the_large_cell": 0.38}, "below_conduction_band_in_HSE06_eV": 3.14}]}, "H_i": {"stable_charges_in_HSE06": [1], "charge_transition_levels": [], "levels_at_or_just_beyond_an_edge_in_HSE06": [{"transition": "(+1/-1)", "above_valence_band_eV": {"HSE06": 4.4, "PBE0": 4.79, "r2SCAN": 3.47, "r2SCAN_in_the_large_cell": 3.46}, "below_conduction_band_in_HSE06_eV": -0.21, "below_conduction_band_in_PBE0_eV": 0.12}]}}, "states": [{"method": "HSE06", "charge": 5, "stable_for_fermi_levels_eV": [0.0, 0.94], "net_spin_μB": 0, "structure": "One H lies between the sites, with 1 O at 0.96 Å. One S lies between the sites, with 2 O at 1.56 to 1.57 Å and 2 Ga at 2.40 to 2.41 Å. A 3-fold site of O is empty, 3.19 Å from the H and 1.35 Å from the S. Those two atoms are 4.23 Å apart. Of the host's other atoms, these have drawn apart: O–Ga from 1.94 to 2.83 Å and Ga–O from 1.94 to 2.77 Å.", "energy_eV": {"HSE06": -357.988}, "of_which_Kumagai_Oba_correction_eV": 3.768, "nearest_atoms": ["H 0.48 -2.41 0.03", "S 0.00 1.79 -0.25", "O -0.47 -2.40 0.15", "O 1.54 1.82 -0.53", "O -0.39 3.31 -0.23", "Ga -0.92 -1.02 1.70", "O 1.87 -3.91 -0.99", "O 1.85 -0.92 -1.04", "Ga -1.02 -2.39 -1.72", "Ga -1.02 2.14 1.90", "Ga -1.10 0.69 -2.07", "O 0.95 -0.76 1.91", "O 1.02 -3.89 2.04", "Ga 2.42 -0.86 0.72", "Ga 2.41 -3.94 0.77", "Ga -0.86 -4.07 1.46", "O 1.01 2.18 2.24"], "next_state_found": {"method": "HSE06", "higher_by_eV": {"HSE06": 0.12}, "net_spin_μB": 0, "structure": "One H lies between the sites, with 1 O at 0.96 Å. One S lies between the sites, with 2 O at 1.58 to 1.59 Å and 1 Ga at 2.36 Å. A 3-fold site of O is empty, 3.21 Å from the H and 1.17 Å from the S. Those two atoms are 3.05 Å apart. Of the host's other atoms, these have drawn apart: Ga–O from 1.94 to 2.72 Å and Ga–O from 1.94 to 2.78 Å."}}, {"method": "HSE06", "charge": 4, "stable_for_fermi_levels_eV": null, "net_spin_μB": 1, "structure": "One H lies between the sites, with 1 O at 0.96 Å. One S lies 0.80 Å from a 3-fold site of O, with 1 O at 1.57 Å and 2 Ga at 2.36 to 2.50 Å. Those two atoms are 3.41 Å apart. Of the host's other atoms, these have drawn apart: Ga–O from 1.94 to 2.93 Å. Its largest moments, in μB, are 0.59 on S and 0.18 on O.", "energy_eV": {"HSE06": -356.384}, "of_which_Kumagai_Oba_correction_eV": 2.548}, {"method": "HSE06", "charge": 3, "stable_for_fermi_levels_eV": [0.94, 1.29], "net_spin_μB": 0, "structure": "One H lies between the sites, with 1 O at 0.97 Å. One S lies 0.64 Å from a 3-fold site of O, with 1 O at 1.66 Å and 3 Ga at 2.25 to 2.66 Å. Those two atoms are 3.29 Å apart. Of the host's other atoms, these have drawn apart: Ga–O from 1.94 to 3.00 Å.", "energy_eV": {"HSE06": -356.098}, "of_which_Kumagai_Oba_correction_eV": 1.5, "nearest_atoms": ["H -0.24 -1.63 -0.03", "S 0.24 1.63 0.03", "O 0.71 -1.64 -0.17", "O -1.17 2.36 0.51", "O -1.68 -0.24 0.95", "Ga 1.39 1.46 1.96", "O -1.63 -3.16 0.92", "Ga 1.29 -1.63 1.68", "Ga 1.14 3.11 -1.57", "Ga -2.20 -0.16 -0.83", "O -0.79 -0.20 -2.10", "Ga 1.12 -0.19 -1.71", "Ga 1.12 -3.28 -1.52", "O -0.78 -3.16 -2.09", "Ga -2.18 -3.21 -0.83"], "next_state_found": {"method": "HSE06", "higher_by_eV": {"HSE06": 0.07}, "net_spin_μB": 0, "structure": "One S lies 0.70 Å from a 3-fold site of O, with 1 O at 1.66 Å and 2 Ga at 2.26 to 2.34 Å. One H lies between the sites, with 1 O at 0.98 Å. Those two atoms are 3.28 Å apart. Of the host's other atoms, these have drawn apart: O–Ga from 1.94 to 2.89 Å."}}, {"method": "HSE06", "charge": 2, "stable_for_fermi_levels_eV": null, "net_spin_μB": 1, "structure": "One H lies between the sites, with 1 O at 0.97 Å. One S lies 0.47 Å from a 3-fold site of O, with 3 Ga at 2.23 to 2.48 Å and 3 O at 2.54 to 2.84 Å. Those two atoms are 3.36 Å apart. Its largest moments, in μB, are 0.56 on S and 0.26 on O.", "energy_eV": {"HSE06": -354.26}, "of_which_Kumagai_Oba_correction_eV": 0.754}, {"method": "HSE06", "charge": 1, "stable_for_fermi_levels_eV": [1.29, 4.18], "net_spin_μB": 0, "structure": "One H lies between the sites, with 1 O at 0.97 Å. One S lies 0.39 Å from a 3-fold site of O, with 1 H at 2.09 Å, 3 Ga at 2.19 to 2.31 Å and 1 O at 2.83 Å. Those two atoms are 2.09 Å apart.", "energy_eV": {"HSE06": -353.523}, "of_which_Kumagai_Oba_correction_eV": 0.231, "nearest_atoms": ["H -0.57 -0.73 0.47", "S 0.57 0.73 -0.47", "O -1.53 -0.85 0.57", "Ga 1.55 0.75 1.49", "Ga 1.36 -0.89 -1.87", "Ga -2.00 -0.79 -1.33", "Ga 1.33 2.38 -1.89", "O 0.96 -2.34 -0.59", "Ga -1.89 0.83 1.92", "Ga -1.85 -2.38 1.88", "O 0.06 -2.27 2.44", "O 0.04 0.73 2.57", "Ga 1.46 -2.32 1.18"], "next_state_found": {"method": "HSE06", "higher_by_eV": {"HSE06": 0.23}, "net_spin_μB": 0, "structure": "One S lies 0.43 Å from a 3-fold site of O, with 3 Ga at 2.19 to 2.27 Å, 1 H at 2.82 Å and 1 O at 2.82 Å. One H lies between the sites, with 1 O at 1.01 Å. Those two atoms are 2.82 Å apart."}}, {"method": "HSE06", "charge": -1, "stable_for_fermi_levels_eV": null, "net_spin_μB": 0, "structure": "One S lies 0.41 Å from a 3-fold site of O, with 3 Ga at 2.21 to 2.28 Å, 1 H at 2.33 Å and 3 O at 2.79 to 2.83 Å. One H lies between the sites, with 2 Ga at 1.60 to 1.80 Å. Those two atoms are 2.33 Å apart.", "energy_eV": {"HSE06": -344.444}, "of_which_Kumagai_Oba_correction_eV": 0.065}], "search": {"charges_tried": [-1, 0, 1, 2, 3, 4, 5, 6, 7], "r2SCAN_relaxations_in_the_small_cell": 532, "r2SCAN_relaxations_in_the_main_cell": 66, "HSE06_relaxations": 28}, "host_crystal": {"lattice": "relaxed in r²SCAN", "primitive_cell_Å": ["0.0000 3.0389 0.0000", "-1.3883 0.0000 5.6397", "6.1273 -1.5195 0.0024"], "atoms_Å": ["Ga 0.7000 0.0000 1.6630", "Ga 4.0390 1.5195 3.9792", "Ga 3.9246 0.0000 1.0480", "Ga 0.8144 1.5195 4.5941", "O 1.1667 0.0000 3.4363", "O 3.5723 1.5195 2.2059", "O 2.0360 0.0000 0.3591", "O 2.7030 1.5195 5.2830", "O 5.0319 0.0000 4.2674", "O -0.2929 1.5195 1.3748"], "static_permittivity_in_r2SCAN_xx_yy_zz": [10.2, 10.4, 12.2], "supercells": {"small": {"atoms": 80, "nearest_image_Å": 9.5}, "main": {"atoms": 170, "nearest_image_Å": 12.6, "matrix": [[-2, -2, -1], [-4, 1, 0], [1, -1, -2]], "k_point": [0.23, -0.188, -0.083]}, "large": {"atoms": 340, "nearest_image_Å": 16.3}}}, "notes_on_the_results": {"notes_with_values_in_HSE06_unless_they_name_another_method": ["S_O–H_i(+5) has a charge correction of 3.8 eV, so its energy is less sure.", "S_O–H_i(+5) fits a point charge poorly, so its correction may be off by 0.3 eV, by a rough estimate.", "S_O–H_i(+5) has a state in which atoms of the host have joined or left their sites, which isn't counted, whether the host or a guest holds the further holes. It would lie under the less positive charges for a Fermi level below 1.14 eV. The state that is given lies 0.39 eV above it.", "S_O–H_i(+7) has a state in which atoms of the host have joined or left their sites, which isn't counted, whether the host or a guest holds the further holes. It would lie under the less positive charges for a Fermi level below 0.99 eV.", "S_O(+4) has a charge correction of 2.5 eV, so its energy is less sure.", "S_O(+4) has a state in which atoms of the host have joined or left their sites, which isn't counted, whether the host or a guest holds the further holes. It would lie under the less positive charges for a Fermi level below 1.31 eV. The state that is given lies 0.26 eV above it.", "S_O(+5) has a state in which atoms of the host have joined or left their sites, which isn't counted, whether the host or a guest holds the further holes. It would lie under the less positive charges for a Fermi level below 1.03 eV.", "S_O(+6) has a state in which atoms of the host have joined or left their sites, which isn't counted, whether the host or a guest holds the further holes. It would lie under the less positive charges for a Fermi level below 1.29 eV.", "In HSE06 the host traps a hole by itself, 0.24 eV from the band's edge, so a further one that a defect holds no more than 0.05 eV deeper isn't counted."]}, "run_times": ["search of many r²SCAN relaxations, four at a time, in the small cell, 12 runs (80 to 81 atoms): 842 to 2,192 s each on 16 vCPUs (AMD EPYC).", "r²SCAN relaxation, in the main cell, 67 runs: 52 to 412 s each on 8 vCPUs (AMD EPYC, Intel Xeon).", "HSE06 band edges, in the primitive cell (10 atoms): 16 s on 32 vCPUs (AMD EPYC).", "r²SCAN band edges, in the primitive cell, 2 runs (10 atoms): 4 to 44 s each on 32 vCPUs (AMD EPYC).", "HSE06 relaxation, in the main cell, 29 runs: 7 to 25 s each on one H100.", "r²SCAN relaxation, in the large cell: 58 s on 32 vCPUs (AMD EPYC).", "r²SCAN relaxation, in the large cell, 3 runs: 7 to 8 s each on one H100.", "PBE0 relaxation, in the main cell, 4 runs: 6 to 7 s each on one H100.", "PBE0 band edges, in the primitive cell (10 atoms): 13 s on 32 vCPUs (AMD EPYC)."]}